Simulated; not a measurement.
{"formula": "YHfPt2", "space_group": "P2_1/m", "property": "electric field gradients and quadrupole couplings", "method": {"name": "r²SCAN", "program": "dft", "known_error": "These runs use's own PAW data, which differ from the ground state's."}, "notes": ["The gradients are for atoms at rest. Vzz is the tensor's principal value of largest size. A coupling is the size of eQVzz/h, for the isotope's tabulated quadrupole moment Q (Stone, IAEA, INDC(NDS)-0833, 2021). A site's number counts its element's sites in the structure's order.", "Spin–orbit coupling is left out, which can move the gradients at and beside Hf and Pt. In our tests it moved some heavy elements' by next to nothing, and Bi's in Bi₂Se₃ by over half."], "caution": "Some of these results are doubtful; see the notes after them.", "values": {"sites": {"Y": {"Vzz_1e21_V_per_m2": -2.47, "asymmetry": 0.08}, "Hf": {"Vzz_1e21_V_per_m2": 17.5, "asymmetry": 0.04, "isotope": "177Hf", "quadrupole_coupling_size_MHz": 1427, "highest_NQR_line_MHz": 306}, "Pt1": {"Vzz_1e21_V_per_m2": -4.57, "asymmetry": 0.48, "Vzz_axis": "at 62° to its shortest bond (to Hf)"}, "Pt2": {"Vzz_1e21_V_per_m2": 8.91, "asymmetry": 0.35, "Vzz_axis": "along c (towards a neighbouring Hf)"}}}, "structure": {"cell": {"a": 5.692, "b": 4.46, "c": 6.834, "beta": 110.15}, "sites": [["Y", "2e", 0.18, 0.25, 0.4037], ["Hf", "2e", 0.6388, 0.25, 0.8933], ["Pt", "2e", 0.117, 0.25, 0.8933], ["Pt", "2e", 0.6306, 0.25, 0.2791]], "relaxed_in": "r²SCAN", "starting_structure": "a calculated one from the Alexandria database"}, "ground_state": {"method": "r²SCAN", "program": "dft", "energy_above_hull_meV_per_atom": 71, "magnetic_order": "none"}, "notes_on_the_results": {"notes": ["By Löwdin's projections in the DFT code, Pt1's d orbitals hold 8.95 electrons, and dxy + dx²−y² − (dxz + dyz)/2 − dz² is −0.06, with z along the axis of Vzz; Pt2's d orbitals hold 8.92 electrons, and dxy + dx²−y² − (dxz + dyz)/2 − dz² is +0.01, with z along the axis of Vzz. These counts move charge from anions to cations, so they compare only between sites with like neighbours, and to about 0.03 electron. A positive imbalance makes Vzz more positive, but uneven p orbitals, which aren't counted, often outweigh it.", "The gradient at Pt1 and Pt2 is what is left of large parts that cancel.", "At Y and Hf, a coarser mesh of k-points may change the gradient by up to a quarter, or by 0.04 × 10²¹ V/m² where it is small.", "We haven't compared a gradient at Pt1 and Pt2 with measurement, so the known error doesn't cover it."]}, "run_times": {"this_property": ["r²SCAN single point with electric field gradients (8 atoms, 2,496 k-points): 1.9 min on 16 vCPUs (Intel Xeon).", "r²SCAN single point with electric field gradients on a coarser k-mesh as a check (8 atoms, 1,134 k-points): 3.4 min on 4 vCPUs (Intel Xeon).", "r²SCAN single point (8 atoms, 560 k-points): 20 s on 16 vCPUs (AMD EPYC).", "Together these used 50 vCPU-minutes."]}}